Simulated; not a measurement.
{"formula": "CaC2", "space_group": "Immm", "property": "effective masses", "method": {"name": "r²SCAN without spin–orbit coupling or phonons, as the bare bands' conductivity masses, averaged over each edge's carriers at 300 K", "program": "The DFT code and BoltzTraP2 26.3.1", "known_error": "In our tests against HSE06 with spin–orbit coupling, r²SCAN's mean masses were 8% off for the electrons of 12 semiconductors and 13% off for the holes of nine, which were mostly too light."}, "notes": ["A carrier's mass is the harmonic mean over directions.", "The distance to the next band is the least at one k-point, among the states within 0.1 eV of the edge.", "Coordinates of k are in the reciprocal axes of the conventional cell.", "The remaining notes are on the crystal's structure and ground state.", "The gap in r²SCAN is typically 20 to 30% too narrow, by our tests."], "caution": "Some of these results are doubtful; see the notes after them.", "structure": {"cell": {"a": 3.779, "b": 4.87, "c": 5.33}, "sites": [["Ca", "2a", 0, 0, 0], ["C", "4h", 0, 0.1282, 0.5]], "relaxed_in": "r²SCAN", "starting_structure": "a calculated one from the Materials Project"}, "values": {"electron_mass_mₑ": 0.64, "electron_masses_by_direction_mₑ": {"along c": 0.41, "along b": 0.67, "along a": 1.4}, "electron_density_of_states_mass_mₑ": 0.71, "effective_density_of_conduction_states_at_300_K_per_cm3": 1.5e+19, "conduction_bottom_at": "Γ", "distance_to_the_next_conduction_band_eV": 1.28, "hole_mass_mₑ": 1.2, "hole_masses_by_direction_mₑ": {"along b": 0.55, "along a": 2.1, "along c": 3.5}, "hole_density_of_states_mass_mₑ": 2.4, "effective_density_of_valence_states_at_300_K_per_cm3": 9.6e+19, "valence_top_at": "near k = (0, 0.54, 0)", "distance_to_the_next_valence_band_eV": 0.73}, "ground_state": {"method": "r²SCAN", "program": "dft", "energy_above_hull_meV_per_atom": 97, "magnetic_order": "none"}, "notes_on_the_results": {"notes": ["HSE06 puts the valence top at Γ, so the holes' masses may differ from these.", "The remaining notes are on the crystal's structure and ground state.", "Another structure of this formula, one from the Materials Project in space group C2/c, lies 7 meV per atom below the crystal."]}, "run_times": {"this_property": ["r²SCAN single point with band energies, 6 runs (3 atoms, 192 k-points): from 5 s (bands at 195 k-points) to 6 s (bands at 320 k-points) on 4 vCPUs (AMD EPYC), summing to 34 s.", "BoltzTraP2, band interpolation and Boltzmann transport (3 atoms, 3 bands, 689 irreducible k-points): 15 s on 4 vCPUs (AMD EPYC).", "Together these used 3.3 vCPU-minutes."]}}